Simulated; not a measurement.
{"formula": "HoNiSb", "space_group": "F-43m", "property": "the gap in a hybrid whose exact exchange follows the crystal's screening at every distance", "method": {"name": "a range-separated dielectric-dependent hybrid, starting from the crystal as relaxed in r²SCAN", "program": "dft", "run_in": "DD-RSH-CAM", "in_general": "DD-RSH-CAM (Chen et al., 2018, Phys. Rev. Materials 2, 073803) has full exact exchange at short range, and at long range a share 1/ε∞, by r²SCAN. Elements beyond Ni bring spin–orbit coupling, except beside some lanthanides. Zero-point motion is omitted. On 37 semiconductors without O or Cu, at measured cells, its mean error was 0.16 eV, and plain HSE06's 0.22. Many oxides' gaps are 0.5 to 1 eV too wide. The DFT code gives the permittivity, the screening and the levels. Our own scripts fit the range, and find the band edges, taking levels between the k-mesh's points from a like hybrid of shorter range.", "caveats": ["Where a band edge is made of d levels whose shell isn't full, DD-RSH-CAM's gap can be far too wide: by 1 to 3 eV in the monoxides from MnO to NiO (Liu et al., 2020, J. Phys.: Condens. Matter 32, 015502). In our tests it is 0.7 eV too wide in TiO₂, whose shell is empty, and in LiCoO₂, whose cobalt has no moment, it is 6.5 eV where HSE06 gives 4.2.", "Our PAW files hold the 4f electrons of Ho in the core, as those of a trivalent ion, so its 4f moments and levels are left out unless a method treats that shell by name."]}, "notes": ["The DFT code calculated the crystal as relaxed in r²SCAN, with no atom moved, and made its orbitals self-consistent in the dielectric-dependent hybrid DD-RSH-CAM. Here its share of exact exchange falls from 100% at short range to 6.0% at long range, and the rest is PBE's. The share is half way down when two electrons are 0.36 Å apart.", "The share at long range is the inverse of the electronic permittivity, which by perturbation theory in r²SCAN is 16.7.", "The 4f electrons of Ho are held in the core, so this is the gap between the other bands, and any 4f level inside it is missed. The hybrid's stated error wasn't measured on such crystals.", "Where a band edge is made of d levels whose shell isn't full, DD-RSH-CAM's gap can be far too wide: by 1 to 3 eV in the monoxides from MnO to NiO (Liu et al., 2020, J. Phys.: Condens. Matter 32, 015502). In our tests it is 0.7 eV too wide in TiO₂, whose shell is empty, and in LiCoO₂, whose cobalt has no moment, it is 6.5 eV where HSE06 gives 4.2."], "structure": {"cell": {"a": 6.286}, "sites": [["Ho", "4a", 0, 0, 0], ["Ni", "4c", 0.25, 0.25, 0.25], ["Sb", "4b", 0.5, 0.5, 0.5]], "relaxed_in": "r²SCAN", "starting_structure": "a measured one from the Crystallography Open Database"}, "values": {"band_gap_by_DD-RSH-CAM_in_eV": 0.18, "excess_of_the_least_direct_gap_over_the_band_gap_by_DD-RSH-CAM_in_eV": 1.17, "electronic_permittivity_by_r²SCAN": 16.68, "inverse_range_of_the_screening_in_Å⁻¹": 1.33}, "notes_on_the_results": {"notes": ["The inverse range, μ = 1.33 Å⁻¹, is fitted to the screening, as calculated at 258 wavevectors in the random-phase approximation on r²SCAN's bands.", "Band gap in DD-RSH-CAM, without spin–orbit coupling: 0.18 eV, indirect, from Γ to X. The least direct gap is 1.35 eV, at a point near k = (0.17, 0.06, 0). Here k is in the reciprocal axes of the conventional cell.", "The DFT code can't include spin–orbit coupling with that core, and with Sb present the coupling may narrow the gap by some tenths of an eV or more."]}, "run_times": {"this_calculation": ["r²SCAN DFPT permittivity and Born charges with their ground state (3 atoms, 7×7×7 k-mesh, 10×10×10 non-uniform k-mesh for the field's response in a reduced basis): 72 s on 4 vCPUs (Intel Xeon).", "RPA@r²SCAN dielectric matrix at one q-point with its ground state (3 atoms, 2×2×2 k-mesh, 557 empty bands, 150 eV screening cutoff): 4 s on 4 vCPUs (Intel Xeon).", "DD-RSH-CAM single point (3 atoms, 6×6×6 k-mesh): 30 s on 16 vCPUs (Intel Xeon).", "DD-RSH-CAM's screened stand-in single point with band energies (3 atoms, 6×6×6 k-mesh, bands at 1 k-point): 47 s on 16 vCPUs (Intel Xeon).", "Together these used 26 vCPU-minutes."]}}